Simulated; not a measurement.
{"series": "Added F atoms in amorphous In–Ga–Zn oxides in which Zn is 2/3 of the cations", "what_changes": "how much of the rest is Ga, in place of In, and the rate of cooling where the members' names differ in it", "about": "These values are gathered from the members' own records, and the series may have further members that aren't given here. A pair of members is compared in the methods that have both. The methods disagree on it if two put it in opposite orders, each by more than any stated margin, and it's otherwise too close to tell if one is within that margin. Signs are counted likewise. A percentage is null where the mean size is within the margin. Agreement between methods doesn't show that they're right.", "quantities": [{"quantity": "the mean over sites of the barrier of the lowest hop found at charge −1 (F moves to another place), in eV", "methods_and_checks": ["Plane-wave PAW DFT in our DFT code, in periodic amorphous cells of about 72 metal atoms that a learned potential quenched and r²SCAN relaxed. r²SCAN found the structures, and the hybrids are single points there. DD-PBE0 has 1/ε∞ of exact exchange, and HISS is a double range-separated hybrid. Each site is an O that was chosen at random, apart from its cell's others. \"HSE06, relaxed\" is no single point, but has each structure converged again in HSE06. At each charge DFT relaxed starting structures about the site. Where a first round of those gave a form of the wanted sort, with an even number of electrons, a learned potential proposed more. The lowest form of that sort was taken, which needn't be the lowest in the cell. Where hops were searched, it then settled, step by step, into any lower minimum that it reaches with its charge kept, either over less than 0.2 eV or, if that minimum is no hop away, by a way no higher than its lowest hop. The film wasn't annealed about it. Only the ion F⁻ was searched, between the film's atoms or in the place of an O that it pushes out. The first starts lay within about 3.5 Å of the chosen O, and were followed wherever they relaxed to. A hop moves the defect by over 1.5 Å, or changes which anions are bonded to each other. It keeps its charge all the way, and in r²SCAN has a barrier back of at least 0.15 eV. Ways on which the charge leaves for a band weren't aimed at, and don't count. A move of under 2.5 Å counts only if the ion both loses a metal and gains one. Changing places with an O was hardly searched. A hop may only cross the void that it's in, and leaving that can take several times as much, so the lowest doesn't show how mobile it is. A hop's barrier is r²SCAN's highest saddle over the start, with no zero-point energy or correction for images. Where it has several, those within 0.1 eV of that one were tested too, and some lower ones, as where its prefactor is large. Its rate adds the waiting time over any of them that lengthens the wait by a quarter or more in some method. An untested one may still be the slowest. A rate is along that one way, and counts no time in any minimum but the start. A hop's end may fall further. A single hop may be undone, so these aren't the activation energies of diffusion. A hop is a site's lowest of its sort in r²SCAN, even where the defect would sooner ionise. A site has no value where none of that sort was converged, and may have none where its search suggests a lower one, so those that have one needn't be typical. Nor has it one in a method in which the hop is shallow, with a filled level at its start or a counted saddle over the conduction edge or within 0.3 eV of it. Of a site's hops that end with the same sort of bonds among anions, only the lowest counts, and none does where a lower way was left unjoined. Two sites that lead to one form and hop count once. The methods share their sites, so they can agree on a difference that is only the sites' scatter. At 14 sites of seven such defects in two compositions, r²SCAN's search was repeated with about twice the starts and paths. Two, of F and Cl in an O's place, found lower starts and hadn't ended. Of the others' 14 lowest barriers, eight stayed within 0.05 eV, and six fell, by 3 to 23%, so a lower hop is often missed. Converged again in cells four times as large, in r²SCAN at the lower cutoff, 13 barriers moved by 0.06 eV (root mean square; 4% of their mean), and one of them by about 20%. Another, which moves 26 atoms, didn't converge there. At the same structures, 94 r²SCAN barriers, none of them O₂'s, differed in VASP by 0.05 eV (root mean square; 4% of their mean), and the oxide ion's by 9%. Against the RPA at the same structures, 131 barriers of F, Cl, N₂ and the oxide ion differed by 8% in r²SCAN, 4% in HSE06, 5% in DD-PBE0 and 14% in HISS (root mean squares, over their mean of 1.3 eV). These defects' prefactors weren't tested, and nor was the harmonic approximation. We know of no measured barrier or rate that is surely this defect's, so these values are unchecked."], "members": [{"member": "In:Ga:Zn = 1:0:2, cooled at 10 K/ps", "note": "Over 12 of 14 sites, with a standard error of about 0.11.", "r²SCAN": 0.97, "HSE06": 0.98, "DD-PBE0": 0.98, "HISS": 1.0, "HSE06, relaxed": 0.97}, {"member": "In:Ga:Zn = 1:1:4, cooled at 10 K/ps", "note": "Over 10 of 12 sites, with a standard error of about 0.10.", "r²SCAN": 0.79, "HSE06": 0.8, "DD-PBE0": 0.8, "HISS": 0.84, "HSE06, relaxed": 0.8}, {"member": "In:Ga:Zn = 0:1:2, cooled at 30 K/ps", "note": "Over 11 of 14 sites, with a standard error of about 0.11.", "r²SCAN": 0.92, "HSE06": 0.94, "DD-PBE0": 0.97, "HISS": 1.02, "HSE06, relaxed": 0.94}], "agreement": {"margin": 0.16, "all methods": {"on_each_member's_sign": {"agree": 3, "disagree": 0}, "on_each_pair's_order": {"agree": 0, "disagree": 0, "too_close_to_tell": 3}}, "HSE06 against r²SCAN": {"on_each_member's_sign": {"agree": 3, "disagree": 0}, "on_each_pair's_order": {"agree": 1, "disagree": 0, "too_close_to_tell": 2}, "mean_difference": 0.0133, "mean_absolute_difference_as_percent_of_the_mean_size": 1.5, "mean_absolute_difference_in_changes_between_members_as_percent_of_their_mean_size": null}, "DD-PBE0 against r²SCAN": {"on_each_member's_sign": {"agree": 3, "disagree": 0}, "on_each_pair's_order": {"agree": 1, "disagree": 0, "too_close_to_tell": 2}, "mean_difference": 0.0233, "mean_absolute_difference_as_percent_of_the_mean_size": 2.6, "mean_absolute_difference_in_changes_between_members_as_percent_of_their_mean_size": null}, "HISS against r²SCAN": {"on_each_member's_sign": {"agree": 3, "disagree": 0}, "on_each_pair's_order": {"agree": 0, "disagree": 0, "too_close_to_tell": 3}, "mean_difference": 0.06, "mean_absolute_difference_as_percent_of_the_mean_size": 6.7, "mean_absolute_difference_in_changes_between_members_as_percent_of_their_mean_size": null}, "HSE06, relaxed against r²SCAN": {"on_each_member's_sign": {"agree": 3, "disagree": 0}, "on_each_pair's_order": {"agree": 1, "disagree": 0, "too_close_to_tell": 2}, "mean_difference": 0.01, "mean_absolute_difference_as_percent_of_the_mean_size": 1.1, "mean_absolute_difference_in_changes_between_members_as_percent_of_their_mean_size": null}}}, {"quantity": "the mean over sites of log10 of the rate per second of the lowest hop found at charge −1 (F moves to another place), at 400 °C", "methods_and_checks": ["Plane-wave PAW DFT in our DFT code, in periodic amorphous cells of about 72 metal atoms that a learned potential quenched and r²SCAN relaxed. r²SCAN found the structures, and the hybrids are single points there. DD-PBE0 has 1/ε∞ of exact exchange, and HISS is a double range-separated hybrid. Each site is an O that was chosen at random, apart from its cell's others. \"HSE06, relaxed\" is no single point, but has each structure converged again in HSE06. At each charge DFT relaxed starting structures about the site. Where a first round of those gave a form of the wanted sort, with an even number of electrons, a learned potential proposed more. The lowest form of that sort was taken, which needn't be the lowest in the cell. Where hops were searched, it then settled, step by step, into any lower minimum that it reaches with its charge kept, either over less than 0.2 eV or, if that minimum is no hop away, by a way no higher than its lowest hop. The film wasn't annealed about it. Only the ion F⁻ was searched, between the film's atoms or in the place of an O that it pushes out. The first starts lay within about 3.5 Å of the chosen O, and were followed wherever they relaxed to. A hop moves the defect by over 1.5 Å, or changes which anions are bonded to each other. It keeps its charge all the way, and in r²SCAN has a barrier back of at least 0.15 eV. Ways on which the charge leaves for a band weren't aimed at, and don't count. A move of under 2.5 Å counts only if the ion both loses a metal and gains one. Changing places with an O was hardly searched. A hop may only cross the void that it's in, and leaving that can take several times as much, so the lowest doesn't show how mobile it is. A hop's barrier is r²SCAN's highest saddle over the start, with no zero-point energy or correction for images. Where it has several, those within 0.1 eV of that one were tested too, and some lower ones, as where its prefactor is large. Its rate adds the waiting time over any of them that lengthens the wait by a quarter or more in some method. An untested one may still be the slowest. A rate is along that one way, and counts no time in any minimum but the start. A hop's end may fall further. A single hop may be undone, so these aren't the activation energies of diffusion. A hop is a site's lowest of its sort in r²SCAN, even where the defect would sooner ionise. A site has no value where none of that sort was converged, and may have none where its search suggests a lower one, so those that have one needn't be typical. Nor has it one in a method in which the hop is shallow, with a filled level at its start or a counted saddle over the conduction edge or within 0.3 eV of it. Of a site's hops that end with the same sort of bonds among anions, only the lowest counts, and none does where a lower way was left unjoined. Rates are from harmonic transition-state theory with quantum modes and no thermal expansion, times Skodje and Truhlar's tunnelling factor for a parabolic barrier. A prefactor is one saddle's rate divided by exp(−barrier/kT), so it includes the zero-point energy, which the barrier leaves out. Every method's rate has r²SCAN's prefactor, in which any other mode within 15 cm⁻¹ of zero counts as 15. Two sites that lead to one form and hop count once. The methods share their sites, so they can agree on a difference that is only the sites' scatter. At 14 sites of seven such defects in two compositions, r²SCAN's search was repeated with about twice the starts and paths. Two, of F and Cl in an O's place, found lower starts and hadn't ended. Of the others' 14 lowest barriers, eight stayed within 0.05 eV, and six fell, by 3 to 23%, so a lower hop is often missed. Converged again in cells four times as large, in r²SCAN at the lower cutoff, 13 barriers moved by 0.06 eV (root mean square; 4% of their mean), and one of them by about 20%. Another, which moves 26 atoms, didn't converge there. At the same structures, 94 r²SCAN barriers, none of them O₂'s, differed in VASP by 0.05 eV (root mean square; 4% of their mean), and the oxide ion's by 9%. Against the RPA at the same structures, 131 barriers of F, Cl, N₂ and the oxide ion differed by 8% in r²SCAN, 4% in HSE06, 5% in DD-PBE0 and 14% in HISS (root mean squares, over their mean of 1.3 eV). These defects' prefactors weren't tested, and nor was the harmonic approximation. We know of no measured barrier or rate that is surely this defect's, so these values are unchecked."], "members": [{"member": "In:Ga:Zn = 1:0:2, cooled at 10 K/ps", "note": "Over 12 of 14 sites, with a standard error of about 0.85.", "r²SCAN": 5.7, "HSE06": 5.6, "DD-PBE0": 5.6, "HISS": 5.4, "HSE06, relaxed": 5.6}, {"member": "In:Ga:Zn = 1:1:4, cooled at 10 K/ps", "note": "Over 10 of 12 sites, with a standard error of about 0.85.", "r²SCAN": 6.7, "HSE06": 6.6, "DD-PBE0": 6.6, "HISS": 6.3, "HSE06, relaxed": 6.6}, {"member": "In:Ga:Zn = 0:1:2, cooled at 30 K/ps", "note": "Over 10 of 14 sites, with a standard error of about 0.90.", "r²SCAN": 6.4, "HSE06": 6.3, "DD-PBE0": 6.1, "HISS": 5.7, "HSE06, relaxed": 6.3}], "agreement": {"margin": 1.28, "all methods": {"on_each_member's_sign": {"agree": 3, "disagree": 0}, "on_each_pair's_order": {"agree": 0, "disagree": 0, "too_close_to_tell": 3}}, "HSE06 against r²SCAN": {"on_each_member's_sign": {"agree": 3, "disagree": 0}, "on_each_pair's_order": {"agree": 0, "disagree": 0, "too_close_to_tell": 3}, "mean_difference": -0.1, "mean_absolute_difference_as_percent_of_the_mean_size": 1.6, "mean_absolute_difference_in_changes_between_members_as_percent_of_their_mean_size": null}, "DD-PBE0 against r²SCAN": {"on_each_member's_sign": {"agree": 3, "disagree": 0}, "on_each_pair's_order": {"agree": 0, "disagree": 0, "too_close_to_tell": 3}, "mean_difference": -0.167, "mean_absolute_difference_as_percent_of_the_mean_size": 2.7, "mean_absolute_difference_in_changes_between_members_as_percent_of_their_mean_size": null}, "HISS against r²SCAN": {"on_each_member's_sign": {"agree": 3, "disagree": 0}, "on_each_pair's_order": {"agree": 0, "disagree": 0, "too_close_to_tell": 3}, "mean_difference": -0.467, "mean_absolute_difference_as_percent_of_the_mean_size": 7.4, "mean_absolute_difference_in_changes_between_members_as_percent_of_their_mean_size": null}, "HSE06, relaxed against r²SCAN": {"on_each_member's_sign": {"agree": 3, "disagree": 0}, "on_each_pair's_order": {"agree": 0, "disagree": 0, "too_close_to_tell": 3}, "mean_difference": -0.1, "mean_absolute_difference_as_percent_of_the_mean_size": 1.6, "mean_absolute_difference_in_changes_between_members_as_percent_of_their_mean_size": null}}}, {"quantity": "the mean over sites of the formation energy at charge −1, in eV", "methods_and_checks": ["Plane-wave PAW DFT in our DFT code, in periodic amorphous cells of about 72 metal atoms that a learned potential quenched and r²SCAN relaxed. r²SCAN found the structures, and the hybrids are single points there. DD-PBE0 has 1/ε∞ of exact exchange, and HISS is a double range-separated hybrid. Each site is an O that was chosen at random, apart from its cell's others. \"HSE06, relaxed\" is no single point, but has each structure converged again in HSE06. At each charge DFT relaxed starting structures about the site. Where a first round of those gave a form of the wanted sort, with an even number of electrons, a learned potential proposed more. The lowest form of that sort was taken, which needn't be the lowest in the cell. Where hops were searched, it then settled, step by step, into any lower minimum that it reaches with its charge kept, either over less than 0.2 eV or, if that minimum is no hop away, by a way no higher than its lowest hop. The film wasn't annealed about it. Only the ion F⁻ was searched, between the film's atoms or in the place of an O that it pushes out. The first starts lay within about 3.5 Å of the chosen O, and were followed wherever they relaxed to. A formation energy has the Fermi level at the same method's conduction edge, counts F from ½F₂ at rest, and has Kumagai and Oba's correction for a charge's images. A site that has no such form, as one that traps nothing, has no value. Two sites that lead to one form count once. The methods share their sites, so they can agree on a difference that is only the sites' scatter. At 30 sites of ten such defects in three compositions, r²SCAN's search was repeated with up to twice the starts and other random shakes. Of their 55 forms, 51 kept their energy within 0.05 eV. The other four differed by 0.3 to 0.5 eV (20 to 35% of r²SCAN's mean gap), two each way, so a search can miss a lower form. In cells four times as large, relaxed again in r²SCAN at the lower cutoff and with no new search, 55 formation energies moved by 0.13 eV, and 39 levels by 0.12 (root mean squares; both about 9% of that gap). Those of charged added O, of two holes and of two trapped electrons moved by up to 0.5. At the same structures, 16 r²SCAN levels differed in VASP by 0.04 eV, and 47 formation energies by 0.08 (root mean squares; 3 and 6% of that gap). No energy or level of this defect in an amorphous film was compared with a measurement, so those and their trends with composition are unchecked. In crystals, the enthalpies of making ZnF₂ and GaF₃ from their metals' oxides and F₂, with O₂ given off, were compared with measured ones, at 298 K and with r²SCAN's harmonic modes. HSE06's were 2.5% off (0.05 eV for each F; a root mean square), within our bar of 0.2 eV, r²SCAN's and DD-PBE0's 3%, and HISS's 6%. HSE06's gap of amorphous InGaZnO₄ is 21% under measured ones, and DD-PBE0's and HISS's are 8 to 9% over."], "members": [{"member": "In:Ga:Zn = 1:0:2, cooled at 10 K/ps", "note": "Over 13 of 14 sites, with a standard error of about 0.06. Hops were searched at 12 sites, which lets a form settle lower.", "r²SCAN": -2.99, "HSE06": -2.94, "DD-PBE0": -3.25, "HISS": -3.61, "HSE06, relaxed": -2.96}, {"member": "In:Ga:Zn = 1:1:4, cooled at 10 K/ps", "note": "Over 11 of 12 sites, with a standard error of about 0.07. Hops were searched at 11 sites, which lets a form settle lower.", "r²SCAN": -3.2, "HSE06": -3.2, "DD-PBE0": -3.63, "HISS": -3.83, "HSE06, relaxed": -3.22}, {"member": "In:Ga:Zn = 0:1:2, cooled at 30 K/ps", "note": "Over 12 of 14 sites, with a standard error of about 0.08. Hops were searched at 14 sites, which lets a form settle lower.", "r²SCAN": -3.53, "HSE06": -3.58, "DD-PBE0": -4.17, "HISS": -4.21, "HSE06, relaxed": -3.59}], "agreement": {"margin": 0.11, "all methods": {"on_each_member's_sign": {"agree": 3, "disagree": 0}, "on_each_pair's_order": {"agree": 3, "disagree": 0}}, "HSE06 against r²SCAN": {"on_each_member's_sign": {"agree": 3, "disagree": 0}, "on_each_pair's_order": {"agree": 3, "disagree": 0}, "mean_difference": 0.0, "mean_absolute_difference_as_percent_of_the_mean_size": 1.0, "mean_absolute_difference_in_changes_between_members_as_percent_of_their_mean_size": 18.5}, "DD-PBE0 against r²SCAN": {"on_each_member's_sign": {"agree": 3, "disagree": 0}, "on_each_pair's_order": {"agree": 3, "disagree": 0}, "mean_difference": -0.443, "mean_absolute_difference_as_percent_of_the_mean_size": 13.7, "mean_absolute_difference_in_changes_between_members_as_percent_of_their_mean_size": 70.4}, "HISS against r²SCAN": {"on_each_member's_sign": {"agree": 3, "disagree": 0}, "on_each_pair's_order": {"agree": 3, "disagree": 0}, "mean_difference": -0.643, "mean_absolute_difference_as_percent_of_the_mean_size": 19.9, "mean_absolute_difference_in_changes_between_members_as_percent_of_their_mean_size": 11.1}, "HSE06, relaxed against r²SCAN": {"on_each_member's_sign": {"agree": 3, "disagree": 0}, "on_each_pair's_order": {"agree": 3, "disagree": 0}, "mean_difference": -0.0167, "mean_absolute_difference_as_percent_of_the_mean_size": 1.1, "mean_absolute_difference_in_changes_between_members_as_percent_of_their_mean_size": 16.7}}}]}